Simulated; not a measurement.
{"formula": "LaGe", "space_group": "Pnma", "property": "altermagnetism and spin splitting", "method": {"name": "r²SCAN", "program": "dft", "known_error": "Its classing of a given order agreed with a second analysis for all 137 antiferromagnets in our tests, so it is as sure as the calculated order and structure."}, "notes": ["The remaining notes are on the crystal's structure and ground state.", "A real form can lie above another if it is made at high pressure or temperature. DFT can also misrank two forms, as r²SCAN puts rutile above anatase, and hcp Co above bcc."], "caution": "The crystal's structure or ground state is in some doubt; see the notes after the results.", "values": {"is_altermagnet": false, "largest_spin_moment_within_a_sphere_μB": 0.07}, "structure": {"cell": {"a": 8.495, "b": 4.147, "c": 6.13}, "sites": [["La", "4c", 0.1809, 0.25, 0.1169], ["Ge", "4c", 0.0359, 0.25, 0.6297]], "relaxed_in": "r²SCAN", "starting_structure": "a calculated one from the Materials Project"}, "ground_state": {"method": "r²SCAN", "program": "dft", "energy_above_hull_meV_per_atom": 14, "magnetic_order": "antiferromagnetic", "kind_of_order_is_decided_in_this_method": false}, "notes_on_the_results": {"notes": ["In the calculated order, spins are parallel out to 3.88 Å, and opposed in all of the La–La pairs at 3.97 Å and in none at 4.15 Å. The real crystal's pattern can be another.", "It isn't an altermagnet, since an inversion takes one spin's atoms to the other's, which makes the two spins' bands the same at every k-point. None of the orders that were searched is one.", "The remaining notes are on the crystal's structure and ground state.", "The crystal lies 14 meV per atom above another structure of this formula, a measured one (COD 7222537) in space group Cmcm.", "The magnetic order is undecided, since the lowest states are too close to rank with confidence. Only some starts reach its moments, and DFT often gives such a metal moments that the real one lacks, so this one's may not be real."]}}